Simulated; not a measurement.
{"material": "amorphous Si₇₉Ca₂₁ oxynitride with 32% N", "family": "silicate glasses and oxynitrides", "design": {"base": "Si", "second": "Ca", "second_percent": 21, "third": null, "third_percent": 0, "fourth": null, "fourth_percent": 0, "nitrogen": 32}, "nominal_atomic_percent": {"Ca": 8.26, "N": 19.42, "O": 41.26, "Si": 31.06}, "method": "One cell of this glass, which learned potentials quenched from the melt and DFT then relaxed. One cell's values scatter about the glass's. Springs kept the hot anions from pairing. So fast a quench leaves more disorder than a real glass has, and the composition may really crystallise or unmix. VASP then calculated the cells in r²SCAN+rVV10 at one k-point, without spin. A learned potential proposes how the ions follow a strain or a field, and directions in which it slides are pinned. That can leave one cell's modulus a fifth too high. The moduli are Voigt's averages, an upper bound. Neighbours are counted within 1.32 times the cation's usual distance to its three nearest anions, and their means are over the cations. The mean bond length averages each kind of bond's median. The formation energy is from the elements' crystals and molecules, with no correction. The electrons' responses are plain r²SCAN's. The spectrum is of independent electrons on a finer mesh, with the empty bands raised by HSE06's shift. Tauc's line is fitted where α is 30,000 to 200,000 per cm, and no gap is given where it ends well below the cells' lowest transitions. The index is at 633 nm, from ε∞ in a finite field, with that spectrum's dispersion.", "check_against_measurements": {"summary": "Against measurements on dense films and bulk glasses of oxides and oxynitrides, this method's mean error, and its root-mean-square error in a change, were: density 1% low and 5% (45 cases); Young's modulus 18% low and 21% (29 cases); index 1% high and 3% (34 cases); dielectric constant κ 3% low and 37% (76 cases); Tauc gap 13% low and 23% (31 cases, and 1 with no value). Over amorphous materials of all sorts, they were 1% high and 2% for 50 bond lengths, and 1% high and 13% for 53 coordination numbers. No formation energy or thermal conductivity was compared.", "properties": {"density": {"bar": "met", "least_change_taken_as_resolved": "12%"}, "Young's modulus": {"bar": "missed, with an error in a change of 21% (23% among films), against a bar of 11% and 64% for predicting no change", "least_change_taken_as_resolved": "26%"}, "refractive index": {"bar": "missed, with an error in a change of 4.1% among films, against a bar of 3.5% and 19% for predicting no change", "least_change_taken_as_resolved": "7%"}, "dielectric constant κ": {"bar": "missed, with an error in a change of 37% (45% among films), against a bar of 15% and 90% for predicting no change", "least_change_taken_as_resolved": "57%"}, "Tauc gap": {"bar": "missed, with an error in a change of 23%, against a bar of 9% and 39% for predicting no change", "least_change_taken_as_resolved": "26%"}, "mean bond length": {"bar": "missed, with an error in a change of 2.7% among films, against a bar of 2% and 22% for predicting no change", "least_change_taken_as_resolved": "4%"}, "mean coordination number": {"bar": "missed, with an error in a change of 13% (15% among films), against a bar of 10% and 69% for predicting no change", "least_change_taken_as_resolved": "17%"}}}, "atoms_in_the_cell": {"Ca": 8, "N": 20, "O": 42, "Si": 32}, "density_g_per_cm3": 2.805, "youngs_modulus_gpa": 115.148, "mean_coordination": 4.325, "mean_bond_length_angstrom": 1.863, "formation_energy_ev_per_atom": -2.4, "static_dielectric_constant": 7.605, "refractive_index": 1.732, "tauc_gap_ev": 5.667, "bulk_modulus_gpa": 80.988, "shear_modulus_gpa": 45.584, "electronic_dielectric_constant": 2.941, "hse06_gap_between_levels_at_gamma_ev": 4.825, "failures": [], "structure_from_the_learned_potential": {"cubic_cell_side_angstrom": 10.896, "positions_angstrom": {"Ca": [[5.428, 10.573, 0.515], [4.348, 4.655, 0.772], [2.996, 4.732, 7.018], [2.224, 6.7, 4.344], [7.931, 5.602, 8.146], [10.133, 10.388, 7.102], [2.164, 2.823, 9.78], [10.417, 6.883, 0.089]], "N": [[1.994, 0.244, 9.513], [8.032, 2.587, 5.416], [4.535, 6.713, 1.902], [1.07, 5.112, 3.068], [6.306, 7.364, 9.235], [7.196, 10.53, 9.858], [4.923, 2.746, 5.585], [6.285, 4.673, 4.792], [1.59, 2.285, 3.354], [5.508, 9.454, 5.474], [6.552, 10.838, 7.126], [9.444, 3.611, 7.663], [9.045, 1.901, 2.784], [4.22, 9.291, 8.286], [6.029, 2.247, 0.731], [10.815, 3.792, 5.184], [5.4, 9.417, 2.612], [3.707, 0.43, 7.075], [3.733, 0.515, 4.339], [8.156, 6.415, 5.905]], "O": [[9.194, 8.41, 4.22], [2.067, 10.67, 2.401], [8.36, 9.033, 6.371], [4.71, 3.604, 2.85], [7.87, 0.008, 4.629], [4.086, 3.565, 8.771], [8.723, 10.67, 1.029], [2.02, 6.85, 6.598], [1.554, 9.481, 7.414], [3.737, 6.632, 8.756], [2.297, 2.384, 5.92], [10.262, 10.501, 3.074], [7.936, 4.032, 1.334], [6.379, 4.198, 9.96], [9.196, 4.754, 3.361], [2.232, 8.26, 1.663], [10.459, 8.027, 6.882], [6.113, 1.829, 8.817], [3.259, 8.833, 4.067], [10.193, 8.135, 1.736], [0.848, 8.666, 3.813], [10.645, 1.527, 5.834], [10.633, 3.516, 1.465], [6.66, 7.084, 3.568], [2.34, 3.565, 1.003], [6.892, 7.76, 1.042], [10.578, 6.494, 4.941], [6.451, 3.953, 7.409], [8.501, 2.641, 10.165], [6.378, 1.699, 3.405], [0.151, 0.838, 0.794], [10.887, 1.932, 9.335], [1.126, 7.422, 9.017], [8.429, 6.045, 10.311], [1.724, 4.859, 8.931], [8.742, 8.419, 10.292], [8.682, 1.106, 8.102], [2.532, 6.324, 0.101], [3.999, 1.344, 1.917], [4.119, 8.432, 10.68], [3.542, 5.029, 4.869], [10.131, 10.353, 9.648]], "Si": [[2.797, 1.077, 3.011], [9.615, 2.96, 6.129], [1.115, 7.871, 7.39], [2.761, 10.358, 8.224], [2.109, 9.186, 2.964], [5.65, 3.351, 8.737], [4.623, 9.808, 4.056], [4.997, 10.158, 7.015], [3.429, 7.471, 0.933], [5.383, 2.206, 2.229], [8.655, 10.024, 10.432], [6.546, 3.348, 5.875], [0.436, 0.49, 10.1], [9.397, 2.441, 8.825], [1.256, 3.694, 2.192], [7.177, 9.969, 5.787], [9.825, 0.591, 1.89], [4.716, 4.089, 4.421], [2.267, 6.273, 9.381], [7.148, 0.598, 8.543], [9.196, 3.559, 2.23], [10.647, 5.123, 4.109], [9.368, 7.583, 5.628], [7.149, 6.084, 4.684], [7.458, 7.346, 10.455], [5.834, 7.775, 2.295], [0.936, 2.446, 4.972], [7.874, 1.513, 4.027], [3.715, 1.496, 5.76], [10.246, 8.862, 3.11], [7.235, 3.21, 0.122], [4.75, 7.915, 9.197]]}}, "structure_relaxed_by_dft": {"cubic_cell_side_angstrom": 10.873, "positions_angstrom": {"Ca": [[5.412, 10.55, 0.494], [4.344, 4.639, 0.762], [2.958, 4.718, 6.993], [2.213, 6.688, 4.324], [7.93, 5.585, 8.147], [10.122, 10.377, 7.087], [2.163, 2.814, 9.755], [10.403, 6.835, 0.127]], "N": [[2.015, 0.242, 9.518], [8.019, 2.587, 5.399], [4.527, 6.686, 1.905], [1.052, 5.124, 3.043], [6.3, 7.319, 9.209], [7.185, 10.5, 9.839], [4.91, 2.745, 5.572], [6.266, 4.667, 4.779], [1.589, 2.297, 3.342], [5.5, 9.429, 5.449], [6.546, 10.811, 7.106], [9.424, 3.613, 7.653], [9.029, 1.911, 2.778], [4.223, 9.259, 8.27], [6.012, 2.23, 0.714], [10.797, 3.796, 5.173], [5.38, 9.399, 2.589], [3.71, 0.426, 7.065], [3.72, 0.514, 4.328], [8.132, 6.398, 5.906]], "O": [[9.156, 8.395, 4.213], [2.054, 10.65, 2.389], [8.348, 9.005, 6.367], [4.698, 3.594, 2.836], [7.868, 0.006, 4.617], [4.073, 3.566, 8.746], [8.71, 10.639, 1.036], [2.022, 6.842, 6.583], [1.557, 9.471, 7.403], [3.726, 6.6, 8.741], [2.291, 2.379, 5.914], [10.239, 10.496, 3.087], [7.9, 4.031, 1.341], [6.37, 4.19, 9.936], [9.165, 4.758, 3.36], [2.217, 8.23, 1.662], [10.437, 8.018, 6.879], [6.094, 1.82, 8.787], [3.244, 8.816, 4.058], [10.163, 8.148, 1.724], [0.833, 8.652, 3.816], [10.624, 1.524, 5.826], [10.602, 3.526, 1.443], [6.657, 7.07, 3.548], [2.342, 3.562, 0.998], [6.875, 7.755, 1.028], [10.548, 6.495, 4.939], [6.444, 3.955, 7.393], [8.5, 2.635, 10.157], [6.363, 1.682, 3.392], [0.155, 0.85, 0.801], [0.005, 1.919, 9.307], [1.126, 7.414, 9.005], [8.423, 6.013, 10.303], [1.694, 4.844, 8.91], [8.736, 8.387, 10.263], [8.672, 1.101, 8.087], [2.519, 6.296, 0.109], [3.991, 1.329, 1.902], [4.11, 8.401, 10.659], [3.511, 5.01, 4.849], [10.119, 10.327, 9.632]], "Si": [[2.786, 1.081, 3.0], [9.6, 2.963, 6.119], [1.117, 7.864, 7.381], [2.774, 10.337, 8.22], [2.091, 9.169, 2.956], [5.639, 3.346, 8.711], [4.61, 9.788, 4.036], [4.992, 10.123, 6.996], [3.419, 7.443, 0.938], [5.371, 2.193, 2.217], [8.644, 9.99, 10.416], [6.532, 3.343, 5.86], [0.449, 0.484, 10.089], [9.387, 2.437, 8.808], [1.248, 3.698, 2.179], [7.164, 9.941, 5.767], [9.804, 0.599, 1.892], [4.701, 4.085, 4.409], [2.255, 6.251, 9.366], [7.137, 0.59, 8.523], [9.172, 3.566, 2.225], [10.621, 5.126, 4.1], [9.337, 7.576, 5.631], [7.134, 6.075, 4.675], [7.452, 7.32, 10.43], [5.82, 7.76, 2.283], [0.934, 2.447, 4.959], [7.862, 1.512, 4.018], [3.708, 1.491, 5.75], [10.21, 8.856, 3.111], [7.223, 3.2, 0.12], [4.746, 7.878, 9.175]]}}, "run_times": ["melt and quench on the learned potential PET-MAD-S 1.6, 6 runs (102 to 104 atoms): 4,209 to 10,156 s each on 4 vCPUs (AMD EPYC, Intel Xeon).", "r²SCAN+rVV10 relaxation in VASP, 6 runs (102 to 104 atoms): 443 to 1,367 s each on 16 vCPUs (AMD EPYC, Intel Xeon).", "r²SCAN response to a field in VASP, 4 runs (102 to 104 atoms): 739 to 1,281 s each on 16 vCPUs (AMD EPYC, Intel Xeon).", "r²SCAN+rVV10 force constants in VASP, 4 runs (102 to 104 atoms): 474 to 710 s each on 16 vCPUs (AMD EPYC, Intel Xeon).", "r²SCAN+rVV10 elastic constants in VASP, 6 runs (102 to 104 atoms): 681 to 1,133 s each on 16 vCPUs (AMD EPYC, Intel Xeon).", "HSE06 levels in VASP, 4 runs (102 to 104 atoms): 100 to 192 s each on 16 vCPUs (AMD EPYC, Intel Xeon).", "r²SCAN optical spectrum in VASP, 4 runs (102 to 104 atoms): 403 to 828 s each on 16 vCPUs (AMD EPYC, Intel Xeon)."]}